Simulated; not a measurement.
{"formula": "RbGdZnSe3", "space_group": "Cmcm", "property": "band gap", "method": {"name": "HSE06, without phonons or spin–orbit coupling", "program": "dft", "known_error": "In our tests on 150 semiconductors to which it gave 1 to 4 eV, HSE06 missed the measured gap by 0.3 eV on average, and was up to about 1 eV too narrow in ionic ones."}, "notes": ["Whether the gap is direct is judged in the zone of the magnetic cell, which is twice as large as the crystal's primitive cell and folds its bands.", "HSE06 with spin–orbit coupling isn't set up here for magnets.", "The remaining notes are on the crystal's structure and ground state.", "r²SCAN+rVV10 can choose the wrong magnetic order, or give one to a crystal that really has none."], "structure": {"cell": {"a": 4.148, "b": 14.98, "c": 10.975}, "sites": [["Rb", "4c", 0, 0.2567, 0.25], ["Gd", "4a", 0, 0, 0], ["Zn", "4c", 0, 0.5398, 0.25], ["Se", "4c", 0, 0.9399, 0.25], ["Se", "8f", 0, 0.3741, 0.5629]], "relaxed_in": "r²SCAN+rVV10", "starting_structure": "a calculated one, made by putting other elements into a structure from the Materials Project or the Crystallography Open Database and relaxing it with the learned potential PET-OMat"}, "values": {"band_gap_eV": 3.03, "gap_type": "direct", "least_direct_gap_eV": 3.03, "band_gap_with_spin_orbit_eV": null}, "ground_state": {"method": "r²SCAN+rVV10", "program": "dft", "energy_above_hull_meV_per_atom": 0, "band_gap_eV": 2.55, "magnetic_order": "antiferromagnetic"}, "run_times": {"this_property": ["HSE06 single point with band energies (24 atoms, 12 k-points, bands at 7 k-points, spin-polarised): 47 s on 32 vCPUs (AMD EPYC).", "PBEsol+U single point (24 atoms, 4 k-points, spin-polarised): 11 s on 4 vCPUs (AMD EPYC 9R45).", "HSE06 single point (24 atoms, 12 k-points, spin-polarised): 28 s on 32 vCPUs (AMD EPYC).", "Together these used 41 vCPU-minutes."]}}